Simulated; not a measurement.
{"formula": "RbFe2Se3", "space_group": "Cmcm", "property": "electric field gradients and quadrupole couplings", "method": {"name": "r²SCAN+rVV10", "program": "dft", "known_error": "In our tests on 74 crystals, none a known magnet or with a U, 83 quadrupole couplings lay typically 10% from the measured ones, but small ones can be far off, and in four salts with nearly degenerate d orbitals Fe's Mössbauer splittings were mostly 1.6 to 3 times too large."}, "notes": ["The gradients are for atoms at rest. Vzz is the tensor's principal value of largest size. A coupling is the size of eQVzz/h, for the isotope's tabulated quadrupole moment Q (Stone, IAEA, INDC(NDS)-0833, 2021). A site's number counts its element's sites in the structure's order.", "The gradients are those of the magnetic state, whose order, uneven filling of the orbitals or slight distortion can give a site a gradient or an asymmetry that the structure's symmetry forbids. Where it makes a site's atoms differ, the largest is given. An NQR line leaves out the hyperfine field of that order, which would split it.", "The remaining notes are on the crystal's structure and ground state.", "Without a U, the gap in r²SCAN+rVV10 of a compound with moments on an open d shell can be several times too narrow.", "r²SCAN+rVV10 can choose the wrong magnetic order, or give one to a crystal that really has none."], "structure": {"cell": {"a": 9.405, "b": 11.617, "c": 5.692}, "sites": [["Rb", "4c", 0, 0.1645, 0.25], ["Fe", "8e", 0.357, 0, 0], ["Se", "4c", 0, 0.6246, 0.25], ["Se", "8g", 0.2207, 0.8846, 0.25]], "relaxed_in": "r²SCAN+rVV10", "starting_structure": "a calculated one from the Materials Project"}, "values": {"sites": {"Rb": {"Vzz_1e21_V_per_m2": 0.78, "asymmetry": 0.29, "Vzz_axis": "along b", "isotope": "87Rb", "quadrupole_coupling_size_MHz": 2.51, "highest_NQR_line_MHz": 1.27}, "Fe": {"Vzz_1e21_V_per_m2": 3.41, "asymmetry": 0.59}, "Se1": {"Vzz_1e21_V_per_m2": -2.7, "asymmetry": 0.19}, "Se2": {"Vzz_1e21_V_per_m2": -8.23, "asymmetry": 0.36}}}, "ground_state": {"method": "r²SCAN+rVV10", "program": "dft", "energy_above_hull_meV_per_atom": 0, "magnetic_order": "antiferromagnetic"}, "run_times": {"this_property": ["r²SCAN+rVV10 single point with electric field gradients (24 atoms, 64 k-points, spin-polarised): 86 s on 16 vCPUs (AMD EPYC)."]}}